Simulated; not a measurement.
{"series": "A free film of monoclinic (P2₁/c) ZrO2 with (-111) faces, 6 layers of cations thick, at its crystal's own lattice, bare, doped with 1 × (1 Si for Zr) in the cell", "what_changes": "the cell, in which a larger one dilutes the dopants", "about": "These values are gathered from the members' own records, and the series may have further members that aren't given here. A pair of members is compared in the methods that have both. The methods disagree on it if two put it in opposite orders, each by more than any stated margin, and it's otherwise too close to tell if one is within that margin. Signs are counted likewise. A percentage is null where the mean size is within the margin. Agreement between methods doesn't show that they're right.", "quantities": [{"quantity": "the segregation energy from the middle to the top layer, in eV for each atom of the first-named dopant", "methods_and_checks": ["Single points, in VASP unless another code is named, on r²SCAN+rVV10 structures that the learned potential PET-MAD searched, at 0 K with static nuclei. One-shot HSE06 is HSE06's energy and levels on r²SCAN+rVV10's orbitals, without self-consistency. Each member is in the lowest form that was found to keep its phase and its dopants' depth, and their sites in those needn't be alike. r²SCAN+rVV10's segregation energies, against 4 estimated from annealed surfaces (Y in ZrO2 and Al2O3, Ca in MgO and Mg in Al2O3): 143% off on average (our mark is 50%), and 3 are too large in size; 4 of 4 have the right sign. This missed our marks. Their trends across dopants, and the solution energies, are unchecked. A search with twice the effort, from another seed, found a lower form, by over 0.05 eV a cell, in 3 of 35 of the dopants' depths that keep their phase. The largest gain was 1.05 eV a cell, or 70% of their mean solution energy."], "members": [{"member": "1×1", "r²SCAN+rVV10": -1.146, "r²SCAN": -1.111, "PBEsol": -1.111, "LDA": -1.158, "one-shot HSE06": -1.22}, {"member": "2×1", "r²SCAN+rVV10": -1.342, "r²SCAN": -1.305, "PBEsol": -1.306, "LDA": -1.364, "one-shot HSE06": -1.428}], "agreement": {"margin": 0.03, "all methods": {"on_each_member's_sign": {"agree": 2, "disagree": 0}, "on_each_pair's_order": {"agree": 1, "disagree": 0}}, "r²SCAN against r²SCAN+rVV10": {"on_each_member's_sign": {"agree": 2, "disagree": 0}, "on_each_pair's_order": {"agree": 1, "disagree": 0}, "mean_difference": 0.036, "mean_absolute_difference_as_percent_of_the_mean_size": 2.9, "mean_absolute_difference_in_changes_between_members_as_percent_of_their_mean_size": 1.0}, "PBEsol against r²SCAN+rVV10": {"on_each_member's_sign": {"agree": 2, "disagree": 0}, "on_each_pair's_order": {"agree": 1, "disagree": 0}, "mean_difference": 0.0355, "mean_absolute_difference_as_percent_of_the_mean_size": 2.9, "mean_absolute_difference_in_changes_between_members_as_percent_of_their_mean_size": 0.5}, "LDA against r²SCAN+rVV10": {"on_each_member's_sign": {"agree": 2, "disagree": 0}, "on_each_pair's_order": {"agree": 1, "disagree": 0}, "mean_difference": -0.017, "mean_absolute_difference_as_percent_of_the_mean_size": 1.4, "mean_absolute_difference_in_changes_between_members_as_percent_of_their_mean_size": 5.1}, "one-shot HSE06 against r²SCAN+rVV10": {"on_each_member's_sign": {"agree": 2, "disagree": 0}, "on_each_pair's_order": {"agree": 1, "disagree": 0}, "mean_difference": -0.08, "mean_absolute_difference_as_percent_of_the_mean_size": 6.4, "mean_absolute_difference_in_changes_between_members_as_percent_of_their_mean_size": 6.1}}}, {"quantity": "the segregation energy from the middle to the second layer, in eV for each atom of the first-named dopant", "methods_and_checks": ["Single points, in VASP unless another code is named, on r²SCAN+rVV10 structures that the learned potential PET-MAD searched, at 0 K with static nuclei. One-shot HSE06 is HSE06's energy and levels on r²SCAN+rVV10's orbitals, without self-consistency. Each member is in the lowest form that was found to keep its phase and its dopants' depth, and their sites in those needn't be alike. r²SCAN+rVV10's segregation energies, against 4 estimated from annealed surfaces (Y in ZrO2 and Al2O3, Ca in MgO and Mg in Al2O3): 143% off on average (our mark is 50%), and 3 are too large in size; 4 of 4 have the right sign. This missed our marks. Their trends across dopants, and the solution energies, are unchecked. A search with twice the effort, from another seed, found a lower form, by over 0.05 eV a cell, in 3 of 35 of the dopants' depths that keep their phase. The largest gain was 1.05 eV a cell, or 70% of their mean solution energy."], "members": [{"member": "1×1", "r²SCAN+rVV10": -0.058, "r²SCAN": -0.044, "PBEsol": -0.114, "LDA": -0.169, "one-shot HSE06": -0.104}, {"member": "2×1", "r²SCAN+rVV10": -0.127, "r²SCAN": -0.103, "PBEsol": -0.163, "LDA": -0.216, "one-shot HSE06": -0.146}], "agreement": {"margin": 0.03, "all methods": {"on_each_member's_sign": {"agree": 2, "disagree": 0}, "on_each_pair's_order": {"agree": 1, "disagree": 0}}, "r²SCAN against r²SCAN+rVV10": {"on_each_member's_sign": {"agree": 2, "disagree": 0}, "on_each_pair's_order": {"agree": 1, "disagree": 0}, "mean_difference": 0.019, "mean_absolute_difference_as_percent_of_the_mean_size": 20.5, "mean_absolute_difference_in_changes_between_members_as_percent_of_their_mean_size": 14.5}, "PBEsol against r²SCAN+rVV10": {"on_each_member's_sign": {"agree": 2, "disagree": 0}, "on_each_pair's_order": {"agree": 1, "disagree": 0}, "mean_difference": -0.046, "mean_absolute_difference_as_percent_of_the_mean_size": 49.7, "mean_absolute_difference_in_changes_between_members_as_percent_of_their_mean_size": 29.0}, "LDA against r²SCAN+rVV10": {"on_each_member's_sign": {"agree": 2, "disagree": 0}, "on_each_pair's_order": {"agree": 1, "disagree": 0}, "mean_difference": -0.1, "mean_absolute_difference_as_percent_of_the_mean_size": 108.1, "mean_absolute_difference_in_changes_between_members_as_percent_of_their_mean_size": 31.9}, "one-shot HSE06 against r²SCAN+rVV10": {"on_each_member's_sign": {"agree": 2, "disagree": 0}, "on_each_pair's_order": {"agree": 1, "disagree": 0}, "mean_difference": -0.0325, "mean_absolute_difference_as_percent_of_the_mean_size": 35.1, "mean_absolute_difference_in_changes_between_members_as_percent_of_their_mean_size": 39.1}}}, {"quantity": "the segregation energy from the second to the top layer, in eV for each atom of the first-named dopant", "methods_and_checks": ["Single points, in VASP unless another code is named, on r²SCAN+rVV10 structures that the learned potential PET-MAD searched, at 0 K with static nuclei. One-shot HSE06 is HSE06's energy and levels on r²SCAN+rVV10's orbitals, without self-consistency. Each member is in the lowest form that was found to keep its phase and its dopants' depth, and their sites in those needn't be alike. r²SCAN+rVV10's segregation energies, against 4 estimated from annealed surfaces (Y in ZrO2 and Al2O3, Ca in MgO and Mg in Al2O3): 143% off on average (our mark is 50%), and 3 are too large in size; 4 of 4 have the right sign. This missed our marks. Their trends across dopants, and the solution energies, are unchecked. A search with twice the effort, from another seed, found a lower form, by over 0.05 eV a cell, in 3 of 35 of the dopants' depths that keep their phase. The largest gain was 1.05 eV a cell, or 70% of their mean solution energy."], "members": [{"member": "1×1", "r²SCAN+rVV10": -1.088, "r²SCAN": -1.067, "PBEsol": -0.997, "LDA": -0.989, "one-shot HSE06": -1.116}, {"member": "2×1", "r²SCAN+rVV10": -1.215, "r²SCAN": -1.202, "PBEsol": -1.142, "LDA": -1.148, "one-shot HSE06": -1.282}], "agreement": {"margin": 0.03, "all methods": {"on_each_member's_sign": {"agree": 2, "disagree": 0}, "on_each_pair's_order": {"agree": 1, "disagree": 0}}, "r²SCAN against r²SCAN+rVV10": {"on_each_member's_sign": {"agree": 2, "disagree": 0}, "on_each_pair's_order": {"agree": 1, "disagree": 0}, "mean_difference": 0.017, "mean_absolute_difference_as_percent_of_the_mean_size": 1.5, "mean_absolute_difference_in_changes_between_members_as_percent_of_their_mean_size": 6.3}, "PBEsol against r²SCAN+rVV10": {"on_each_member's_sign": {"agree": 2, "disagree": 0}, "on_each_pair's_order": {"agree": 1, "disagree": 0}, "mean_difference": 0.082, "mean_absolute_difference_as_percent_of_the_mean_size": 7.1, "mean_absolute_difference_in_changes_between_members_as_percent_of_their_mean_size": 14.2}, "LDA against r²SCAN+rVV10": {"on_each_member's_sign": {"agree": 2, "disagree": 0}, "on_each_pair's_order": {"agree": 1, "disagree": 0}, "mean_difference": 0.083, "mean_absolute_difference_as_percent_of_the_mean_size": 7.2, "mean_absolute_difference_in_changes_between_members_as_percent_of_their_mean_size": 25.2}, "one-shot HSE06 against r²SCAN+rVV10": {"on_each_member's_sign": {"agree": 2, "disagree": 0}, "on_each_pair's_order": {"agree": 1, "disagree": 0}, "mean_difference": -0.0475, "mean_absolute_difference_as_percent_of_the_mean_size": 4.1, "mean_absolute_difference_in_changes_between_members_as_percent_of_their_mean_size": 30.7}}}, {"quantity": "the solution energy in the middle, against the dopants' and the host's own compounds, in eV for each atom of the first-named dopant", "methods_and_checks": ["Single points, in VASP unless another code is named, on r²SCAN+rVV10 structures that the learned potential PET-MAD searched, at 0 K with static nuclei. One-shot HSE06 is HSE06's energy and levels on r²SCAN+rVV10's orbitals, without self-consistency. Each member is in the lowest form that was found to keep its phase and its dopants' depth, and their sites in those needn't be alike. r²SCAN+rVV10's segregation energies, against 4 estimated from annealed surfaces (Y in ZrO2 and Al2O3, Ca in MgO and Mg in Al2O3): 143% off on average (our mark is 50%), and 3 are too large in size; 4 of 4 have the right sign. This missed our marks. Their trends across dopants, and the solution energies, are unchecked. A search with twice the effort, from another seed, found a lower form, by over 0.05 eV a cell, in 3 of 35 of the dopants' depths that keep their phase. The largest gain was 1.05 eV a cell, or 70% of their mean solution energy."], "members": [{"member": "1×1", "r²SCAN+rVV10": 2.078, "r²SCAN": 2.124, "PBEsol": 1.995, "LDA": 1.968, "one-shot HSE06": 2.2}, {"member": "2×1", "r²SCAN+rVV10": 2.203, "r²SCAN": 2.222, "PBEsol": 2.088, "LDA": 2.08, "one-shot HSE06": 2.278}], "agreement": {"margin": 0.03, "all methods": {"on_each_member's_sign": {"agree": 2, "disagree": 0}, "on_each_pair's_order": {"agree": 1, "disagree": 0}}, "r²SCAN against r²SCAN+rVV10": {"on_each_member's_sign": {"agree": 2, "disagree": 0}, "on_each_pair's_order": {"agree": 1, "disagree": 0}, "mean_difference": 0.0325, "mean_absolute_difference_as_percent_of_the_mean_size": 1.5, "mean_absolute_difference_in_changes_between_members_as_percent_of_their_mean_size": 21.6}, "PBEsol against r²SCAN+rVV10": {"on_each_member's_sign": {"agree": 2, "disagree": 0}, "on_each_pair's_order": {"agree": 1, "disagree": 0}, "mean_difference": -0.099, "mean_absolute_difference_as_percent_of_the_mean_size": 4.6, "mean_absolute_difference_in_changes_between_members_as_percent_of_their_mean_size": 25.6}, "LDA against r²SCAN+rVV10": {"on_each_member's_sign": {"agree": 2, "disagree": 0}, "on_each_pair's_order": {"agree": 1, "disagree": 0}, "mean_difference": -0.116, "mean_absolute_difference_as_percent_of_the_mean_size": 5.4, "mean_absolute_difference_in_changes_between_members_as_percent_of_their_mean_size": 10.4}, "one-shot HSE06 against r²SCAN+rVV10": {"on_each_member's_sign": {"agree": 2, "disagree": 0}, "on_each_pair's_order": {"agree": 1, "disagree": 0}, "mean_difference": 0.0985, "mean_absolute_difference_as_percent_of_the_mean_size": 4.6, "mean_absolute_difference_in_changes_between_members_as_percent_of_their_mean_size": 37.6}}}, {"quantity": "the solution energy in the top layer, against the dopants' and the host's own compounds, in eV for each atom of the first-named dopant", "methods_and_checks": ["Single points, in VASP unless another code is named, on r²SCAN+rVV10 structures that the learned potential PET-MAD searched, at 0 K with static nuclei. One-shot HSE06 is HSE06's energy and levels on r²SCAN+rVV10's orbitals, without self-consistency. Each member is in the lowest form that was found to keep its phase and its dopants' depth, and their sites in those needn't be alike. r²SCAN+rVV10's segregation energies, against 4 estimated from annealed surfaces (Y in ZrO2 and Al2O3, Ca in MgO and Mg in Al2O3): 143% off on average (our mark is 50%), and 3 are too large in size; 4 of 4 have the right sign. This missed our marks. Their trends across dopants, and the solution energies, are unchecked. A search with twice the effort, from another seed, found a lower form, by over 0.05 eV a cell, in 3 of 35 of the dopants' depths that keep their phase. The largest gain was 1.05 eV a cell, or 70% of their mean solution energy."], "members": [{"member": "1×1", "r²SCAN+rVV10": 0.932, "r²SCAN": 1.013, "PBEsol": 0.883, "LDA": 0.81, "one-shot HSE06": 0.98}, {"member": "2×1", "r²SCAN+rVV10": 0.861, "r²SCAN": 0.917, "PBEsol": 0.782, "LDA": 0.716, "one-shot HSE06": 0.85}], "agreement": {"margin": 0.03, "all methods": {"on_each_member's_sign": {"agree": 2, "disagree": 0}, "on_each_pair's_order": {"agree": 1, "disagree": 0}}, "r²SCAN against r²SCAN+rVV10": {"on_each_member's_sign": {"agree": 2, "disagree": 0}, "on_each_pair's_order": {"agree": 1, "disagree": 0}, "mean_difference": 0.0685, "mean_absolute_difference_as_percent_of_the_mean_size": 7.6, "mean_absolute_difference_in_changes_between_members_as_percent_of_their_mean_size": 35.2}, "PBEsol against r²SCAN+rVV10": {"on_each_member's_sign": {"agree": 2, "disagree": 0}, "on_each_pair's_order": {"agree": 1, "disagree": 0}, "mean_difference": -0.064, "mean_absolute_difference_as_percent_of_the_mean_size": 7.1, "mean_absolute_difference_in_changes_between_members_as_percent_of_their_mean_size": 42.3}, "LDA against r²SCAN+rVV10": {"on_each_member's_sign": {"agree": 2, "disagree": 0}, "on_each_pair's_order": {"agree": 1, "disagree": 0}, "mean_difference": -0.134, "mean_absolute_difference_as_percent_of_the_mean_size": 14.9, "mean_absolute_difference_in_changes_between_members_as_percent_of_their_mean_size": 32.4}, "one-shot HSE06 against r²SCAN+rVV10": {"on_each_member's_sign": {"agree": 2, "disagree": 0}, "on_each_pair's_order": {"agree": 1, "disagree": 0}, "mean_difference": 0.0185, "mean_absolute_difference_as_percent_of_the_mean_size": 3.3, "mean_absolute_difference_in_changes_between_members_as_percent_of_their_mean_size": 83.1}}}, {"quantity": "the change in the top's vacuum level over the bottom's, with the dopants in the top layer, in eV", "methods_and_checks": ["Single points, in VASP unless another code is named, on r²SCAN+rVV10 structures that the learned potential PET-MAD searched, at 0 K with static nuclei. One-shot HSE06 is HSE06's energy and levels on r²SCAN+rVV10's orbitals, without self-consistency. Each member is in the lowest form that was found to keep its phase and its dopants' depth, and their sites in those needn't be alike. It hasn't been checked against measurements. A search with twice the effort, from another seed, found a lower form, by over 0.05 eV a cell, in 3 of 35 of the dopants' depths that keep their phase. The largest gain was 1.05 eV a cell, or 70% of their mean solution energy. A doped film often has several nearly tied forms, and which is lowest can change the vacuum's step by 1 eV, or as much as its whole size."], "members": [{"member": "1×1", "r²SCAN+rVV10": 0.7, "r²SCAN": 0.7, "PBEsol": 0.65, "LDA": 0.65}, {"member": "2×1", "r²SCAN+rVV10": 0.39, "r²SCAN": 0.4, "PBEsol": 0.37, "LDA": 0.37}], "agreement": {"margin": 0.05, "all methods": {"on_each_member's_sign": {"agree": 2, "disagree": 0}, "on_each_pair's_order": {"agree": 1, "disagree": 0}}, "r²SCAN against r²SCAN+rVV10": {"on_each_member's_sign": {"agree": 2, "disagree": 0}, "on_each_pair's_order": {"agree": 1, "disagree": 0}, "mean_difference": 0.005, "mean_absolute_difference_as_percent_of_the_mean_size": 0.9, "mean_absolute_difference_in_changes_between_members_as_percent_of_their_mean_size": 3.2}, "PBEsol against r²SCAN+rVV10": {"on_each_member's_sign": {"agree": 2, "disagree": 0}, "on_each_pair's_order": {"agree": 1, "disagree": 0}, "mean_difference": -0.035, "mean_absolute_difference_as_percent_of_the_mean_size": 6.4, "mean_absolute_difference_in_changes_between_members_as_percent_of_their_mean_size": 9.7}, "LDA against r²SCAN+rVV10": {"on_each_member's_sign": {"agree": 2, "disagree": 0}, "on_each_pair's_order": {"agree": 1, "disagree": 0}, "mean_difference": -0.035, "mean_absolute_difference_as_percent_of_the_mean_size": 6.4, "mean_absolute_difference_in_changes_between_members_as_percent_of_their_mean_size": 9.7}}}]}